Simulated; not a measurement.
{"case": "As in place of Si at the interface of PtSi(001) on Si(001)", "method": "The results below are calculated by density functional theory, and not measured. Each follows the name of its functional. The learned potential PET-MAD relaxed 322 starting structures. From its lowest and displacements of the best, r²SCAN in our DFT code (PAW, 500 eV, Gaussian smearing of 0.1 eV) relaxed 35 to 0.02 eV/Å on a shifted 2×2 k-mesh, and gave the listed sites' values on 4×4. The slab has a dipole correction. Its two ends are held, at the distance that PET-MAD's relaxation or else the clean cell gave, unless r²SCAN's stress across it was over 0.3 GPa and so reset that. HSE06, also in our DFT code, ran on the whole cell at r²SCAN's structures. Its value is its difference from r²SCAN on 2×2, added to r²SCAN's. Taking that on 2×2 with another shift instead moves the energies and shifts that are given by up to 0.02 eV. For 3 of HSE06's sites our DFT code warned that a state with a gap or unpaired electrons might lie lower, which wasn't pursued. Band edges are the bulk crystal's in the same functional, placed in the cell by the potential at its atoms. A site has spin only where a moment is given. Nothing has spin–orbit coupling.", "check_against_measurements": "This method failed its check against measurements: r²SCAN missed 14 segregation and partition energies at silicides and germanides by 0.46 eV (root mean square), against 0.28 eV for guessing zero, though nearly all of those rest on one study each and about half weren't at equilibrium. Its shifts at the lowest site missed 22 measured changes in the effective barrier, mostly at unknown densities of dopant, by 0.26 eV, against 0.29 eV for guessing no change, and had the right sign for only 11 of the 15 that were 0.1 eV or more. No measurement tested the segregation energy from the semiconductor's interior, which site is lowest, the barriers themselves, or any value in HSE06 or at the lower density.", "numerical_checks": "In 24 cases at contacts, r²SCAN single points in VASP came within 0.08 eV of our DFT code's for one segregation energy each and any shift, and a finer k-mesh moved those by up to 0.04 eV. A longer search found no lower site for that energy but for a form of Se in Si that only a dense sheet can take. A slab thinner by a fifth moved four dopants' energies at one contact by up to 0.07 eV from the semiconductor's interior and 0.13 eV from the metal's.", "limits": "This is one ordered interface at 0 K, with one dopant atom in each cell. It has no steps, dislocations, vacancies, clusters or second phases, which can dominate a real sample, and nothing tests whether so much of the dopant would dissolve.", "interface": "Calculated figures here are r²SCAN's, unless another method is named. PtSi (MnP type, space group Pnma, with a = 5.61, b = 3.61 and c = 5.95 Å before straining) is laid with its (001) face on Si(001), and its [0 1 0] direction along the semiconductor's [1 0 0]. The semiconductor has r²SCAN's own lattice, and the contact is strained to fit it, by +0.5% along that direction and −3.0% across it. That leaves it under a mean compression of 2.9 GPa, which a relaxed film lacks. That stress raises a dopant's energy inside the contact by about 0.09 eV for each 5 Å³ that it adds, and does the opposite for one that shrinks the crystal. This orientation was picked because it fits a small cell, and needn't be the one in which a real film grows. Inside the contact, atoms have relaxed 0.07 Å (root mean square) off the strained crystal's sites. The Si ends in a plane of 8 Si, with 2 bonds between those atoms. The next plane has 2 Si, and the one over it 6 Si. The bonds from the semiconductor to the contact, up to 1.2 times the sum of the covalent radii, are 10 Si–Si of 2.32 to 2.49 Å and 2 Si–Pt of 2.44 Å. The contact lacks 1 Pt, whose site 2.6 Å over the boundary is empty. The slab has 29 Å of the semiconductor under 15 Å of the contact. The contact's far face is held on the strained crystal's sites, and is bare. Hydrogen closes every bond of the semiconductor's far face. The learned potential PET-MAD searched over where each crystal ends and how the two lie, with single atoms of Pt and Si added or removed, and r²SCAN relaxed 10 of its lowest structures. The lowest of those was taken. Short anneals with that potential then found no lower arrangement of the same atoms. The search may have missed a lower structure, and kept only abrupt ones, so any mixing or further reaction of the two crystals is left out. The structure wasn't compared with a measured one.", "definitions": "The segregation energy is that of the cell with As on the lowest site found at the interface, less that with it on the lowest found in one side's interior, both in place of Si. It is negative where the dopant prefers the interface, which reaches from about 3.7 Å under the boundary to 3.6 Å over it. The boundary is the height at which Si, below, meets PtSi. The energies in sites count from that lowest site at the interface. Every cell is neutral and has one dopant, so in an interior too the dopants form a sheet. Its carriers can pass to the other side, 1 to 2 nm away, so that reference isn't a bulk crystal's at a set Fermi level. The shift is the doped cell's barrier for electrons less the clean cell's, from the electrostatic potential at the deep atoms of each side, so that it includes any band bending in the first 1 to 2 nm. The barrier for holes changes by as much the other way. A barrier lies between the Fermi level and a band edge of bulk Si, and is negative where the Fermi level is in that band. As was also tried in place of Pt or as an interstitial, with DFT only where the potential put that near the lowest. Sites that replace different atoms are compared at the chemical potentials that the crystals Si and PtSi set.", "warnings": ["There is no value at a lower density, so how far the results are from a lone dopant's is untested.", "Some of these results are doubtful; see the notes after them."], "dopant_density_in_1e14_per_cm2": 0.84, "segregation_energy_eV": {"from the interior of Si": {"r2SCAN": -0.82, "HSE06": -0.93}, "from the interior of PtSi": {"r2SCAN": -1.74, "HSE06": -1.89}}, "electron_barrier_shift_eV": {"r2SCAN": -0.15, "HSE06": -0.23}, "lowest_site_at_the_interface": {"relaxed_in": "r2SCAN", "place": "the first atomic layer of Si", "sort": "in place of Si", "height_over_the_boundary_A": -0.9, "neighbours": "4 Si at 2.39 to 2.54 Å", "replaces_atom": 177}, "partition_energy_eV": {"inside PtSi less inside Si": {"r2SCAN": 0.91, "HSE06": 0.96}}, "barriers_eV": {"r2SCAN": {"clean": {"for electrons": 0.75, "for holes": 0.03}, "doped": {"for electrons": 0.6, "for holes": 0.18}}, "HSE06": {"clean": {"for electrons": 1.0, "for holes": 0.15}, "doped": {"for electrons": 0.77, "for holes": 0.38}}}, "sites": [{"relaxed_in": "r2SCAN", "place": "the interior of Si", "sort": "in place of Si", "height_over_the_boundary_A": -15.6, "neighbours": "4 Si at 2.43 Å", "replaces_atom": 83, "counts_as_the_interface": false, "energy_eV": {"r2SCAN": 0.82, "HSE06": 0.93}, "raises_the_upper_ends_levels_against_the_lowers_by_eV": {"r2SCAN": 0.86}}, {"relaxed_in": "r2SCAN", "place": "the seventh atomic layer of Si", "sort": "in place of Si", "height_over_the_boundary_A": -8.8, "neighbours": "4 Si at 2.42 to 2.43 Å", "replaces_atom": 124, "counts_as_the_interface": false, "energy_eV": {"r2SCAN": 0.61}, "raises_the_upper_ends_levels_against_the_lowers_by_eV": {"r2SCAN": 0.8}}, {"relaxed_in": "r2SCAN", "place": "the third atomic layer of Si", "sort": "in place of Si", "height_over_the_boundary_A": -3.5, "neighbours": "4 Si at 2.38 to 2.42 Å", "replaces_atom": 170, "counts_as_the_interface": true, "energy_eV": {"r2SCAN": 0.21, "HSE06": 0.23}, "electron_barrier_shift_eV": {"r2SCAN": -0.39, "HSE06": -0.49}}, {"relaxed_in": "r2SCAN", "place": "the second atomic layer of Si", "sort": "in place of Si", "height_over_the_boundary_A": -2.1, "neighbours": "4 Si at 2.39 to 2.49 Å", "replaces_atom": 186, "counts_as_the_interface": true, "energy_eV": {"r2SCAN": 0.01, "HSE06": 0.0}, "electron_barrier_shift_eV": {"r2SCAN": -0.26, "HSE06": -0.34}}, {"relaxed_in": "r2SCAN", "place": "the first atomic layer of Si", "sort": "in place of Si", "height_over_the_boundary_A": -0.9, "neighbours": "4 Si at 2.39 to 2.54 Å", "replaces_atom": 177, "counts_as_the_interface": true, "energy_eV": {"r2SCAN": 0.0, "HSE06": 0.0}, "electron_barrier_shift_eV": {"r2SCAN": -0.15, "HSE06": -0.23}}, {"relaxed_in": "r2SCAN", "place": "the first atomic layer of Si", "sort": "in place of Si", "height_over_the_boundary_A": -0.9, "neighbours": "4 Si at 2.39 to 2.55 Å", "replaces_atom": 187, "counts_as_the_interface": true, "energy_eV": {"r2SCAN": 0.02}, "electron_barrier_shift_eV": {"r2SCAN": -0.14}}, {"relaxed_in": "r2SCAN", "place": "the first atomic layer of Si", "sort": "in place of Si", "height_over_the_boundary_A": -0.8, "neighbours": "4 Si at 2.38 to 2.43 Å", "replaces_atom": 167, "counts_as_the_interface": true, "energy_eV": {"r2SCAN": 0.04}, "electron_barrier_shift_eV": {"r2SCAN": -0.17}}, {"relaxed_in": "r2SCAN", "place": "the interior of PtSi", "sort": "in place of Si", "height_over_the_boundary_A": 7.1, "neighbours": "6 Pt at 2.51 to 2.84 Å and 1 Si at 2.70 Å", "replaces_atom": 282, "counts_as_the_interface": false, "energy_eV": {"r2SCAN": 1.74, "HSE06": 1.89}}, {"relaxed_in": "r2SCAN", "place": "the interior of PtSi", "sort": "in place of Si", "height_over_the_boundary_A": 7.2, "neighbours": "6 Pt at 2.49 to 2.74 Å", "replaces_atom": 256, "counts_as_the_interface": false, "energy_eV": {"r2SCAN": 1.78}}], "change_in_an_electrons_potential_energy": {"about": "In r²SCAN, with the dopant on that lowest site: the median over the other atoms in slices of 4 Å, against the deep atoms of Si.", "height_over_the_boundary_A": [-29, -27, -22, -18, -14, -10, -6, -2, 2, 6, 10, 14], "eV": [0.0, 0.0, 0.0, 0.0, 0.0, -0.01, -0.01, -0.02, 0.09, 0.13, 0.15, 0.16]}, "structures": {"about": "Cartesian positions in Å, both relaxed in r²SCAN. The doped one has the lowest site at the interface, and began from PET-MAD's relaxed structure. Atoms count from 1.", "cell": [[7.6993, 7.6993, 0.0], [-7.6993, 7.6993, 0.0], [0.0, 0.0, 58.7705]], "boundary_z": 37.02, "held_atoms": [1, 2, 9, 10, 17, 18, 25, 26, 33, 34, 41, 42, 49, 50, 57, 58, 65, 66, 67, 68, 69, 70, 71, 72, 73, 74, 75, 76, 77, 78, 79, 80, 245, 246, 247, 248, 258, 259, 260, 261, 271, 272, 273, 274, 284, 285, 286, 287, 297, 298, 299, 300, 310, 311, 312, 313], "clean": ["Si 7.388 7.701 7.873", "Si 0.037 1.927 9.159", "Si -5.742 5.777 10.518", "Si -5.779 7.702 11.878", "Si 3.845 11.553 13.239", "Si -3.850 5.779 14.600", "Si -1.925 1.930 15.961", "Si -1.925 3.855 17.322", "Si -0.311 3.851 7.873", "Si 0.037 5.776 9.159", "Si -5.742 9.627 10.518", "Si 1.921 3.853 11.878", "Si -3.854 7.703 13.239", "Si -3.850 9.629 14.600", "Si -1.925 5.780 15.960", "Si -1.925 7.705 17.322", "Si 3.539 11.551 7.873", "Si -3.813 5.776 9.159", "Si -1.892 1.928 10.518", "Si -1.929 3.853 11.878", "Si 7.695 7.703 13.239", "Si -0.001 1.929 14.599", "Si -5.775 5.780 15.960", "Si -5.775 7.705 17.321", "Si -4.161 7.701 7.873", "Si -3.813 9.626 9.159", "Si -1.892 5.777 10.518", "Si -1.929 7.702 11.878", "Si -0.004 3.854 13.239", "Si 0.000 5.779 14.599", "Si 1.924 1.930 15.960", "Si 1.924 3.855 17.322", "Si 3.538 3.851 7.873", "Si 3.886 5.776 9.159", "Si -1.892 9.627 10.518", "Si -1.929 11.552 11.878", "Si -0.004 7.703 13.239", "Si -0.001 9.629 14.599", "Si 1.924 5.780 15.961", "Si 1.924 7.705 17.322", "Si 3.538 7.701 7.873", "Si 3.886 9.626 9.159", "Si -1.892 13.477 10.518", "Si 5.770 7.702 11.878", "Si -0.004 11.553 13.239", "Si -0.001 13.478 14.599", "Si 1.924 9.629 15.960", "Si 1.924 11.555 17.322", "Si -0.311 7.701 7.873", "Si 0.037 9.626 9.159", "Si 1.957 5.777 10.518", "Si 1.921 7.703 11.878", "Si 3.845 3.854 13.239", "Si 3.849 5.779 14.600", "Si -1.925 9.629 15.961", "Si -1.925 11.555 17.322", "Si -0.311 11.551 7.873", "Si 0.037 13.476 9.159", "Si 1.957 9.627 10.518", "Si 1.921 11.552 11.878", "Si 3.845 7.703 13.239", "Si 3.849 9.629 14.600", "Si 5.774 5.780 15.960", "Si 5.774 7.705 17.322", "H 5.915 7.701 7.670", "H -7.444 7.701 6.500", "H 0.256 3.851 6.500", "H -1.784 3.851 7.670", "H -3.594 3.851 6.500", "H 2.065 11.551 7.670", "H -3.594 7.701 6.500", "H -5.634 7.701 7.670", "H 2.065 3.851 7.670", "H -3.594 11.551 6.500", "H 4.105 7.701 6.500", "H 2.065 7.701 7.670", "H 0.256 7.701 6.500", "H -1.784 7.701 7.670", "H 0.256 11.551 6.500", "H -1.784 11.551 7.670", "Si 0.000 0.006 18.683", "Si 0.000 1.931 20.044", "Si -5.773 5.782 21.406", "Si -5.771 7.707 22.766", "Si -3.847 3.858 24.129", "Si -3.846 5.784 25.489", "Si -1.915 1.934 26.848", "Si -1.909 3.861 28.206", "Si 0.001 15.401 29.560", "Si 0.000 3.856 18.683", "Si 0.001 5.781 20.044", "Si 1.926 1.932 21.404", "Si 1.927 3.857 22.764", "Si -3.847 7.709 24.129", "Si -3.844 9.634 25.490", "Si -1.916 5.784 26.846", "Si -1.918 7.703 28.215", "Si 0.007 3.853 29.586", "Si -3.850 3.856 18.682", "Si -3.849 5.780 20.043", "Si -1.924 1.932 21.406", "Si -1.923 3.858 22.767", "Si 0.003 0.008 24.125", "Si 0.005 1.933 25.485", "Si -5.773 5.782 26.847", "Si -5.772 7.709 28.203", "Si 3.857 11.541 29.546", "Si -3.850 7.705 18.682", "Si -3.849 9.631 20.043", "Si -1.925 5.781 21.404", "Si -1.924 7.706 22.765", "Si 0.003 3.859 24.126", "Si 0.006 5.784 25.487", "Si 1.930 1.936 26.847", "Si 1.927 3.855 28.216", "Si -3.851 7.690 29.564", "Si 3.850 3.856 18.683", "Si 3.850 5.782 20.043", "Si -1.925 9.632 21.405", "Si -1.925 11.558 22.765", "Si 0.000 7.708 24.125", "Si -0.004 9.632 25.486", "Si 1.925 5.785 26.858", "Si 1.925 7.717 28.214", "Si 3.853 3.867 29.574", "Si 3.849 7.706 18.683", "Si 3.850 9.631 20.044", "Si 5.774 5.783 21.405", "Si 5.774 7.708 22.768", "Si -0.002 11.558 24.127", "Si 0.000 13.483 25.488", "Si 1.916 9.636 26.847", "Si 1.917 11.558 28.210", "Si 3.849 7.732 29.575", "Si 0.000 7.706 18.683", "Si 0.000 9.631 20.044", "Si 1.926 5.783 21.405", "Si 1.926 7.709 22.766", "Si 3.850 3.858 24.127", "Si 3.846 5.782 25.489", "Si -1.922 9.635 26.859", "Si -1.921 11.568 28.214", "Si 0.005 7.715 29.582", "Si 0.000 11.556 18.683", "Si 0.001 13.481 20.045", "Si 1.926 9.633 21.405", "Si 1.926 11.557 22.768", "Si 3.849 7.710 24.131", "Si 3.851 9.636 25.495", "Si 5.770 5.785 26.845", "Si 5.772 7.707 28.208", "Si -0.003 11.584 29.586", "Si -0.026 1.907 30.930", "Si 1.952 13.450 32.328", "Si -5.702 7.692 33.640", "Si -3.805 3.866 35.079", "Si -3.688 5.878 36.308", "Si 0.020 5.785 30.943", "Si -5.782 9.588 32.236", "Si 1.932 3.808 33.561", "Si -3.766 7.810 35.014", "Si -3.224 9.709 36.348", "Si -3.864 5.743 30.907", "Si 5.778 9.621 32.353", "Si -1.896 3.865 33.688", "Si -7.620 7.648 34.977", "Si 0.213 1.956 36.176", "Si -3.842 9.621 30.907", "Si -1.943 5.735 32.245", "Si -1.926 7.652 33.565", "Si 0.083 3.948 34.993", "Si 0.628 5.841 36.339", "Si 3.851 5.810 30.923", "Si -1.924 9.634 32.275", "Si -1.957 11.607 33.585", "Si -0.029 7.664 34.933", "Si -0.787 9.536 36.165", "Si 3.867 9.655 30.955", "Si 5.760 5.849 32.297", "Si 5.735 7.719 33.777", "Si -0.129 11.524 35.057", "Si -0.045 13.456 36.441", "Si 0.006 9.655 30.932", "Si 1.953 5.812 32.312", "Si 1.931 7.794 33.654", "Si 3.827 3.830 34.933", "Si 3.072 5.700 36.180", "Si 0.013 13.511 30.965", "Si 1.931 9.691 32.297", "Si 1.902 11.555 33.764", "Si 3.755 7.747 35.186", "Si 3.790 9.749 36.647", "Pt 0.093 6.270 38.673", "Pt 3.129 5.503 41.977", "Pt -2.775 11.153 42.594", "Pt 1.738 3.977 39.508", "Si 2.109 6.350 39.981", "Si 3.740 4.859 38.265", "Si -4.591 10.529 41.111", "Pt -3.806 10.092 38.690", "Pt -0.753 9.310 41.949", "Pt 1.087 7.320 42.585", "Pt -2.132 7.778 39.494", "Si -1.748 10.164 39.949", "Si -0.088 8.738 38.258", "Si -0.755 6.728 41.108", "Si 6.038 9.318 37.501", "Pt -2.739 3.463 39.058", "Pt 0.606 2.972 42.001", "Pt -5.290 8.627 42.569", "Pt -0.483 1.854 39.667", "Si -0.611 4.237 40.066", "Si 1.564 1.822 38.108", "Si -7.222 8.011 41.266", "Si 2.033 13.358 37.536", "Pt -6.547 7.315 39.065", "Pt -3.389 6.690 41.875", "Pt -1.451 4.789 42.484", "Si -4.453 7.938 39.997", "Si -2.215 5.683 38.151", "Si -3.489 4.249 41.149", "Pt 2.264 8.470 38.983", "Pt 5.771 8.152 41.946", "Pt -0.234 13.695 42.609", "Pt 4.494 6.758 39.697", "Si 4.357 9.133 40.195", "Si 6.459 7.060 38.195", "Si -2.095 13.064 41.233", "Pt -1.598 12.302 38.996", "Pt 1.892 11.986 41.955", "Pt 3.638 9.868 42.587", "Pt 0.654 10.643 39.713", "Si 0.496 13.011 40.188", "Si 2.595 11.126 38.342", "Si 1.773 9.237 41.227", "Si 1.165 4.891 43.258", "Pt -0.154 6.008 44.914", "Pt 3.211 5.586 47.955", "Pt -2.737 11.175 48.561", "Pt 1.944 4.250 45.627", "Si 1.220 4.907 49.340", "Si 1.852 6.658 46.273", "Si 3.841 4.803 44.258", "Si -4.641 10.587 47.260", "Pt -0.097 6.026 50.924", "Pt 1.828 4.101 51.614", "Si 1.853 6.643 52.270", "Si 3.778 4.718 50.268", "Si -2.737 8.671 43.203", "Pt -3.993 9.844 44.934", "Pt -0.635 9.436 47.956", "Pt 1.109 7.326 48.557", "Pt -1.909 8.081 45.610", "Si -2.631 8.755 49.337", "Si -2.002 10.489 46.275", "Si -0.016 8.648 44.250", "Si -0.800 6.741 47.256", "Pt -3.946 9.876 50.924", "Pt -2.021 7.951 51.614", "Si -1.996 10.492 52.270", "Si -0.071 8.567 50.268", "Si -1.404 2.366 43.216", "Pt -2.714 3.455 44.885", "Pt 0.645 3.017 47.959", "Pt -5.308 8.605 48.561", "Pt -0.613 1.698 45.609", "Si -1.346 2.341 49.339", "Si -0.722 4.101 46.263", "Si 1.294 2.256 44.241", "Si -7.219 8.039 47.262", "Pt -2.663 3.460 50.924", "Pt -0.738 1.535 51.614", "Si -0.713 4.076 52.270", "Si 1.212 2.151 50.268", "Si -5.297 6.191 43.237", "Pt -6.585 7.283 44.915", "Pt -3.208 6.861 47.957", "Pt -1.457 4.755 48.557", "Pt -4.468 5.541 45.592", "Si -5.197 6.188 49.341", "Si -4.574 7.943 46.271", "Si -2.571 6.098 44.188", "Si -3.363 4.194 47.247", "Pt -6.513 7.309 50.924", "Pt -4.588 5.385 51.614", "Si -4.563 7.926 52.270", "Si -2.638 6.001 50.268", "Si 3.737 7.454 43.221", "Pt 2.404 8.555 44.925", "Pt 5.777 8.159 47.954", "Pt -0.178 13.740 48.551", "Pt 4.525 6.826 45.604", "Si 3.786 7.479 49.333", "Si 4.422 9.238 46.248", "Si 6.399 7.413 44.230", "Si -2.083 13.161 47.250", "Pt 2.470 8.593 50.924", "Pt 4.395 6.668 51.614", "Si 4.420 9.209 52.270", "Si 6.345 7.284 50.268", "Si -0.152 11.267 43.215", "Pt -1.460 12.380 44.933", "Pt 1.931 12.009 47.949", "Pt 3.676 9.900 48.542", "Pt 0.671 10.666 45.599", "Si -0.060 11.325 49.337", "Si 0.550 13.070 46.258", "Si 2.553 11.247 44.225", "Si 1.770 9.313 47.250", "Pt -1.380 12.442 50.924", "Pt 0.545 10.517 51.614", "Si 0.570 13.059 52.270", "Si 2.495 11.134 50.268"], "doped": ["Si 7.388 7.701 7.920", "Si 0.037 1.927 9.205", "Si -5.743 5.770 10.564", "Si -5.784 7.693 11.923", "Si 3.839 11.538 13.283", "Si -3.861 5.761 14.643", "Si -1.937 1.907 16.003", "Si -1.940 3.830 17.363", "Si -0.311 3.851 7.920", "Si 0.037 5.776 9.205", "Si -5.743 9.619 10.564", "Si 1.915 3.843 11.923", "Si -3.861 7.688 13.283", "Si -3.860 9.611 14.643", "Si -1.937 5.756 16.003", "Si -1.940 7.679 17.363", "Si 3.539 11.551 7.920", "Si -3.813 5.776 9.205", "Si -1.893 1.920 10.564", "Si -1.935 3.843 11.922", "Si 7.688 7.688 13.282", "Si -0.011 1.912 14.642", "Si -5.786 5.756 16.003", "Si -5.790 7.679 17.363", "Si -4.161 7.701 7.920", "Si -3.813 9.626 9.205", "Si -1.893 5.770 10.564", "Si -1.935 7.693 11.922", "Si -0.011 3.838 13.282", "Si -0.011 5.761 14.642", "Si 1.913 1.907 16.003", "Si 1.909 3.830 17.363", "Si 3.538 3.851 7.920", "Si 3.886 5.776 9.205", "Si -1.893 9.620 10.564", "Si -1.935 11.543 11.922", "Si -0.011 7.688 13.282", "Si -0.011 9.611 14.642", "Si 1.913 5.756 16.003", "Si 1.909 7.679 17.363", "Si 3.538 7.701 7.920", "Si 3.886 9.626 9.205", "Si -1.893 13.469 10.564", "Si 5.764 7.693 11.922", "Si -0.011 11.538 13.282", "Si -0.011 13.461 14.642", "Si 1.913 9.606 16.003", "Si 1.909 11.529 17.363", "Si -0.311 7.701 7.920", "Si 0.037 9.626 9.205", "Si 1.956 5.770 10.564", "Si 1.915 7.693 11.923", "Si 3.839 3.838 13.282", "Si 3.839 5.761 14.642", "Si -1.937 9.606 16.003", "Si -1.940 11.529 17.363", "Si -0.311 11.551 7.920", "Si 0.037 13.476 9.205", "Si 1.956 9.620 10.564", "Si 1.915 11.543 11.923", "Si 3.839 7.688 13.283", "Si 3.839 9.611 14.643", "Si 5.762 5.756 16.003", "Si 5.759 7.679 17.363", "H 5.915 7.701 7.717", "H -7.444 7.701 6.547", "H 0.256 3.851 6.547", "H -1.784 3.851 7.717", "H -3.594 3.851 6.547", "H 2.065 11.551 7.717", "H -3.594 7.701 6.547", "H -5.634 7.701 7.717", "H 2.065 3.851 7.717", "H -3.594 11.551 6.547", "H 4.105 7.701 6.547", "H 2.065 7.701 7.717", "H 0.256 7.701 6.547", "H -1.784 7.701 7.717", "H 0.256 11.551 6.547", "H -1.784 11.551 7.717", "Si -0.016 -0.025 18.723", "Si -0.020 1.897 20.084", "Si -5.794 5.742 21.445", "Si -5.796 7.665 22.805", "Si -3.874 3.809 24.167", "Si -3.875 5.734 25.525", "Si -1.946 1.877 26.883", "Si -1.945 3.802 28.240", "Si -0.032 15.337 29.598", "Si -0.016 3.824 18.724", "Si -0.019 5.747 20.084", "Si 1.905 1.891 21.443", "Si 1.902 3.815 22.802", "Si -3.872 7.661 24.166", "Si -3.874 9.585 25.527", "Si -1.947 5.728 26.882", "Si -1.955 7.645 28.249", "Si -0.030 3.785 29.617", "Si -3.866 3.824 18.723", "Si -3.869 5.747 20.083", "Si -1.945 1.892 21.445", "Si -1.948 3.815 22.805", "Si -0.023 -0.041 24.164", "Si -0.024 1.884 25.521", "Si -5.803 5.725 26.882", "Si -5.808 7.650 28.238", "Si 3.824 11.478 29.586", "Si -3.866 7.674 18.723", "Si -3.869 9.597 20.083", "Si -1.946 5.741 21.444", "Si -1.949 7.665 22.803", "Si -0.022 3.811 24.163", "Si -0.023 5.735 25.523", "Si 1.899 1.879 26.883", "Si 1.892 3.798 28.250", "Si -3.888 7.624 29.599", "Si 3.833 3.825 18.723", "Si 3.830 5.748 20.083", "Si -1.946 9.592 21.443", "Si -1.950 11.516 22.803", "Si -0.025 7.660 24.162", "Si -0.034 9.582 25.523", "Si 1.895 5.728 26.892", "Si 1.889 7.656 28.250", "Si 3.813 3.800 29.613", "Si 3.833 7.675 18.723", "Si 3.831 9.597 20.084", "Si 5.753 5.743 21.444", "Si 5.750 7.665 22.806", "Si -0.027 11.509 24.164", "Si -0.030 13.430 25.525", "Si 1.886 9.577 26.883", "Si 1.889 11.498 28.243", "Si 3.819 7.671 29.602", "Si -0.016 7.674 18.724", "Si -0.019 9.598 20.084", "Si 1.905 5.743 21.444", "Si 1.901 7.667 22.804", "Si 3.825 3.810 24.164", "Si 3.816 5.732 25.524", "Si -1.954 9.579 26.895", "Si -1.959 11.509 28.251", "Si -0.035 7.644 29.617", "Si -0.016 11.524 18.724", "Si -0.019 13.447 20.085", "Si 1.905 9.593 21.444", "Si 1.901 11.514 22.806", "Si 3.823 7.661 24.167", "Si 3.821 9.583 25.531", "Si 5.739 5.727 26.881", "Si 5.742 7.648 28.241", "Si -0.034 11.521 29.611", "Si -0.064 1.843 30.968", "Si 1.914 13.385 32.379", "Si -5.780 7.611 33.722", "Si -3.875 3.734 35.201", "Si -3.712 5.807 36.352", "Si -0.035 5.709 30.977", "Si -5.833 9.503 32.290", "Si 1.887 3.745 33.578", "Si -3.805 7.722 35.043", "Si -3.334 9.648 36.379", "Si -3.905 5.681 30.950", "Si 5.749 9.550 32.400", "Si -1.966 3.777 33.764", "Si -7.689 7.527 35.113", "Si 0.187 1.915 36.214", "Si -3.896 9.548 30.946", "Si -1.994 5.645 32.298", "Si -1.979 7.587 33.580", "Si 0.046 3.891 35.014", "Si 0.614 5.779 36.376", "Si 3.814 5.750 30.949", "Si -1.964 9.562 32.288", "Si -2.013 11.532 33.589", "Si -0.066 7.552 34.924", "As -0.804 9.480 36.175", "Si 3.843 9.586 30.988", "Si 5.731 5.783 32.315", "Si 5.724 7.633 33.804", "Si -0.163 11.508 35.019", "Si -0.132 13.268 36.603", "Si -0.031 9.592 30.952", "Si 1.906 5.740 32.324", "Si 1.900 7.725 33.651", "Si 3.783 3.773 34.951", "Si 3.050 5.650 36.187", "Si -0.014 13.439 30.996", "Si 1.898 9.624 32.308", "Si 1.892 11.468 33.793", "Si 3.731 7.656 35.147", "Si 3.725 9.506 36.711", "Pt 0.104 6.291 38.680", "Pt 3.141 5.525 41.954", "Pt -2.741 11.187 42.558", "Pt 1.809 4.068 39.539", "Si 2.079 6.560 40.031", "Si 3.792 4.902 38.274", "Si -4.587 10.561 41.118", "Pt -3.794 10.103 38.699", "Pt -0.744 9.330 41.945", "Pt 1.114 7.345 42.552", "Pt -2.086 7.865 39.515", "Si -1.810 10.361 40.038", "Si -0.047 8.763 38.331", "Si -0.759 6.755 41.122", "Si 5.981 9.419 37.504", "Pt -2.701 3.552 39.128", "Pt 0.608 2.997 41.984", "Pt -5.273 8.656 42.584", "Pt -0.544 1.825 39.707", "Si -0.553 4.265 40.086", "Si 1.536 1.897 38.160", "Si -7.197 8.023 41.302", "Si 1.998 13.380 37.573", "Pt -6.515 7.363 39.093", "Pt -3.346 6.751 41.894", "Pt -1.439 4.824 42.521", "Si -4.423 7.973 40.027", "Si -2.224 5.749 38.197", "Si -3.481 4.307 41.206", "Pt 2.393 8.674 38.827", "Pt 5.781 8.161 41.980", "Pt -0.221 13.711 42.617", "Pt 4.494 6.802 39.713", "Si 4.417 9.194 40.234", "Si 6.479 7.228 38.321", "Si -2.064 13.096 41.191", "Pt -1.483 12.434 38.857", "Pt 1.899 11.993 41.971", "Pt 3.648 9.885 42.605", "Pt 0.630 10.672 39.741", "Si 0.540 13.056 40.222", "Si 2.639 11.197 38.473", "Si 1.799 9.264 41.205", "Si 1.178 4.912 43.247", "Pt -0.127 6.036 44.911", "Pt 3.224 5.594 47.957", "Pt -2.732 11.178 48.564", "Pt 1.958 4.267 45.619", "Si 1.229 4.913 49.343", "Si 1.864 6.674 46.281", "Si 3.852 4.823 44.239", "Si -4.635 10.605 47.260", "Pt -0.097 6.026 50.924", "Pt 1.828 4.101 51.614", "Si 1.853 6.643 52.271", "Si 3.778 4.718 50.268", "Si -2.710 8.706 43.223", "Pt -3.971 9.876 44.926", "Pt -0.619 9.451 47.961", "Pt 1.116 7.328 48.562", "Pt -1.889 8.104 45.620", "Si -2.620 8.764 49.340", "Si -1.988 10.511 46.283", "Si 0.000 8.665 44.243", "Si -0.790 6.753 47.260", "Pt -3.946 9.876 50.924", "Pt -2.021 7.951 51.614", "Si -1.996 10.492 52.271", "Si -0.071 8.567 50.268", "Si -1.391 2.393 43.228", "Pt -2.708 3.464 44.898", "Pt 0.656 3.030 47.957", "Pt -5.301 8.615 48.558", "Pt -0.596 1.716 45.610", "Si -1.339 2.349 49.338", "Si -0.708 4.123 46.263", "Si 1.303 2.280 44.242", "Si -7.211 8.050 47.264", "Pt -2.663 3.460 50.924", "Pt -0.738 1.535 51.614", "Si -0.713 4.076 52.271", "Si 1.212 2.151 50.268", "Si -5.270 6.213 43.234", "Pt -6.571 7.293 44.918", "Pt -3.194 6.878 47.955", "Pt -1.451 4.762 48.555", "Pt -4.450 5.561 45.594", "Si -5.188 6.200 49.339", "Si -4.558 7.966 46.268", "Si -2.556 6.133 44.208", "Si -3.358 4.204 47.253", "Pt -6.513 7.309 50.924", "Pt -4.588 5.385 51.614", "Si -4.563 7.926 52.271", "Si -2.638 6.001 50.268", "Si 3.751 7.462 43.234", "Pt 2.412 8.569 44.925", "Pt 5.787 8.170 47.952", "Pt -0.173 13.747 48.551", "Pt 4.529 6.838 45.607", "Si 3.796 7.487 49.336", "Si 4.431 9.250 46.256", "Si 6.414 7.424 44.253", "Si -2.077 13.169 47.252", "Pt 2.470 8.593 50.924", "Pt 4.395 6.668 51.614", "Si 4.420 9.209 52.271", "Si 6.345 7.284 50.268", "Si -0.133 11.276 43.236", "Pt -1.450 12.404 44.929", "Pt 1.941 12.023 47.947", "Pt 3.679 9.905 48.546", "Pt 0.678 10.683 45.608", "Si -0.048 11.337 49.340", "Si 0.563 13.086 46.263", "Si 2.563 11.266 44.244", "Si 1.776 9.318 47.253", "Pt -1.380 12.442 50.924", "Pt 0.545 10.517 51.614", "Si 0.570 13.059 52.271", "Si 2.495 11.134 50.268"]}, "notes_on_the_results": {"warnings": ["In r²SCAN a site in the second atomic layer of Si is only 0.01 eV over the interface's lowest and gives a shift of −0.26 eV, so the shift hangs on which is taken.", "In r²SCAN the Fermi level of the clean cell lies at or past a band edge of Si. Carriers then limit the shift, which depends on the method's gap and the slab's thickness.", "In r²SCAN a site about halfway to the interior of Si differs from the like site there by −0.22 eV, so that reference depends on its depth or its neighbours."]}, "run_times": ["r²SCAN relaxation in our DFT code, 40 runs (313 to 314 atoms): 602 to 1,367 s each on 16 vCPUs (AMD EPYC).", "search of the dopant's sites with the learned potential PET-MAD (313 atoms): 2,307 s on 16 vCPUs (AMD EPYC).", "r²SCAN single point in our DFT code, 14 runs (2 to 313 atoms): 3 to 442 s each on 16 vCPUs (AMD EPYC).", "r²SCAN single point in our DFT code, 13 runs (313 atoms): 364 to 2,334 s each on 32 vCPUs (AMD EPYC).", "HSE06 single point in our DFT code, 12 runs (313 atoms): 331 to 1,001 s each on 60 vCPUs (AMD EPYC, Intel Xeon).", "r²SCAN band edges of a bulk crystal in our DFT code, 2 runs (2 atoms): 5 s each on 16 vCPUs (AMD EPYC).", "HSE06 band edges of a bulk crystal in our DFT code (2 atoms): 7 s on 16 vCPUs (AMD EPYC)."]}